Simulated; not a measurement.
{"formula": "KLiRuCl6", "space_group": "P-31c", "property": "relaxed structure and formation energy", "method": {"name": "r²SCAN+rVV10", "program": "dft"}, "notes": ["A learned potential took the relaxation's first steps, and DFT finished it. No distortion of lower symmetry was looked for, except any that an order of spins or orbitals brings, so the crystal may be unstable against one.", "The hull is built from a list of measured and predicted phases of these elements, in the same method. Most of those were relaxed by a learned potential and then loosely by DFT, which in a few left the potential's cell as it was.", "In our tests the cohesive energies of 22 transition metals missed by 0.4 eV per atom on average, and a compound carries its elements' errors in proportion.", "The formation energy is relative to bcc K, bcc Li, hcp Ru and Cl₂ molecules.", "Our list of phases has no other structure of this formula, so none was compared.", "Without a U, the gap in r²SCAN+rVV10 of a compound with moments on an open d shell can be several times too narrow.", "The calculation leaves out spin–orbit coupling, which is strong on Ru, and can change or remove the moments, and with them the order and any gap.", "r²SCAN+rVV10 can choose the wrong magnetic order, or give one to a crystal that really has none."], "caution": "Some of these results are doubtful; see the notes after them.", "structure": {"cell": {"a": 6.316, "c": 13.434}, "sites": [["K", "2b", 0, 0, 0], ["Li", "2c", "1/3", "2/3", 0.25], ["Ru", "2d", "2/3", "1/3", 0.25], ["Cl", "12i", 0.0205, 0.3787, 0.6491]], "relaxed_in": "r²SCAN+rVV10", "before_relaxation": {"source": "a calculated one from the Alexandria database", "space_group": "P-31c", "cell": {"a": 6.458, "c": 13.871}, "sites": [["K", "2b", 0, 0, 0], ["Li", "2c", "1/3", "2/3", 0.25], ["Ru", "2d", "2/3", "1/3", 0.25], ["Cl", "12i", 0.0255, 0.3804, 0.6522]]}}, "values": {"formation_energy_eV_per_atom": -1.419, "energy_above_hull_meV_per_atom": 48, "cohesive_energy_eV_per_atom": 3.32, "band_gap_eV": 0.4, "gap_is_direct": true, "least_direct_gap_eV": 0.4, "density_g_per_cm3": 2.57, "volume_Å3_per_atom": 25.79, "magnetic_order": "ferromagnetic", "kind_of_order_is_decided_in_this_method": false, "net_moment_μB_per_formula_unit": 2.0, "dimensions_of_bonding": 3, "is_polar": false, "nearest_neighbours_Å": {"Ru–Cl": 2.34, "Li–Cl": 2.51, "K–Cl": 3.07}, "neighbours": {"K": "6 Cl at 3.07 Å [KCl₆ octahedron, angles 82 to 98°]", "Li": "6 Cl at 2.51 Å [LiCl₆ octahedron, angles 79 to 95°]", "Ru": "6 Cl at 2.34 Å [RuCl₆ octahedron, angles 86 to 95°]", "Cl": "1 Ru at 2.34 Å, 1 Li at 2.51 Å and 1 K at 3.07 Å"}, "shortest_distances_of_other_pairs_Å": {"Li–Ru": 3.65}, "lowest_mixture_of_other_formulas": [{"formula": "K2RuCl6", "space_group": "I4/mmm", "share_of_atoms": 0.5, "formation_energy_eV_per_atom": -1.542, "structure_is_from": "the Materials Project"}, {"formula": "Li2RuCl6", "space_group": "P-31c", "share_of_atoms": 0.5, "formation_energy_eV_per_atom": -1.391, "structure_is_by_analogy": true}], "energy_above_that_mixture_meV_per_atom": 48}, "notes_on_the_results": {"notes": ["Through its 6 Cl, Li shares edges with 3 Ru. Through its 6 Cl, Ru shares edges with 3 Li. That count leaves out K.", "The magnetic order is undecided, since the lowest states are too close to rank with confidence.", "The band gap is direct, at a point near k = (0.32, 0.3, 0.18). Both edges of the gap belong to the minority spin. Here k is in the reciprocal axes of the conventional cell."], "on_the_method": {"known_error": "On compounds with a large volume per atom in our tests, it missed measured formation enthalpies by 0.06 eV per atom and volumes by 1.7% on average. Its competing phases and elements may have used any of our builds. Put on one zero, their energies agreed within 0.13 meV per atom in nine of ten, but about one magnetic run in fifty ended in another state."}}, "run_times": {"relaxation_and_ground_state": ["The learned potential PET-MAD, first guess at the structure, which DFT may not use (18 atoms): 12 s on 4 vCPUs (AMD EPYC).", "r²SCAN+rVV10 single point (18 atoms, 32 k-points, spin-polarised): 81 s on 4 vCPUs (Intel Xeon).", "r²SCAN+rVV10 relaxation (18 atoms, 108 k-points, spin-polarised, 5 steps): 24 s on 16 vCPUs (Intel Xeon).", "r²SCAN+rVV10 single point, 11 runs (spin-polarised): from 7 s (18 atoms, 48 k-points, light settings) to 58 s (36 atoms, 48 k-points, light settings) on 16 vCPUs, summing to 4.2 min.", "r²SCAN+rVV10 single point (18 atoms, 48 k-points, light settings): 9 s on 4 vCPUs (Intel Xeon).", "r²SCAN+rVV10 single point with band energies, 3 runs (18 atoms, 96 k-points, spin-polarised): from 15 s (bands at 40 k-points) to 44 s (bands at 54 k-points) on 16 vCPUs, summing to 79 s.", "Together these used 1.7 vCPU-hours."]}}